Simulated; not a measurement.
{"formula": "Cs2SrCrCl6", "space_group": "I4/mmm", "property": "refractive index and optical absorption", "method": {"name": "r²SCAN+U+rVV10 by independent particles, moved to HSE06's gap, without excitons, local fields, phonons or spin–orbit coupling", "program": "dft", "known_error": "We have no test on magnets, and in our tests on 54 other crystals with direct gaps over 1.2 eV, it missed the refractive index measured below the gap by 3% on average."}, "notes": ["The onsets share the error of HSE06's gap. In our tests on 44 magnetic insulators of 3d metals, HSE06 missed the measured gap, mostly an edge of absorption, by 0.7 eV on average, and was usually too wide.", "The remaining notes are on the crystal's structure and ground state.", "In our tests on five chlorides and bromides, the gap in r²SCAN with a U was up to 1.5 eV too narrow.", "r²SCAN+U+rVV10 can choose the wrong magnetic order, or give one to a crystal that really has none.", "With a U, an order of the d orbitals can distort a crystal far more than it really does."], "caution": "Some of these results are doubtful; see the notes after them.", "values": {"refractive_index_at_long_wavelengths": 1.66, "electronic_permittivity": 2.77, "refractive_index_at_589_nm": 1.68, "refractive_index_at_589_nm_by_polarisation": {"across c": 1.69, "along c": 1.67}, "birefringence_at_long_wavelengths": 0.02, "birefringence_at_589_nm": 0.023, "abbe_number": 46, "onset_of_direct_absorption_at_1_per_μm_eV": 3.25, "onset_above_band_gap_eV": 0.18, "onset_of_direct_absorption_at_10_per_μm_eV": 6.35, "direct_absorption_at_589_nm_per_μm": 0, "efficiency_of_an_ideal_solar_cell_0.5_μm_thick_by_direct_absorption_percent": 1.1}, "structure": {"cell": {"a": 7.395, "c": 11.06}, "sites": [["Cs", "4d", 0, 0.5, 0.25], ["Sr", "2a", 0, 0, 0], ["Cr", "2b", 0, 0, 0.5], ["Cl", "4e", 0, 0, 0.2532], ["Cl", "8h", 0.2697, 0.2697, 0]], "relaxed_in": "r²SCAN+U+rVV10 (U = 1 eV on Cr)", "starting_structure": "a calculated one from the Alexandria database"}, "ground_state": {"method": "r²SCAN+U+rVV10", "program": "dft", "energy_above_hull_meV_per_atom": 27, "magnetic_order": "antiferromagnetic"}, "notes_on_the_results": {"notes": ["Every transition is moved up by 1.70 eV, which makes the least direct gap 3.14 eV, as in HSE06. The band gap in HSE06 is 3.07 eV, and without phonons nothing is absorbed between the two.", "The transition across r²SCAN+U+rVV10's least direct gap is forbidden or nearly so: its Kane energy 2|p|²/m is under 0.01 eV. No transition at that point up to 3.0 eV higher has a mean Kane energy of 1 eV.", "Some polarisation reaches 1 per μm at 3.22 eV, but from 3.46 to 5.81 eV none does, and only at 6.27 eV do they all. By axis, it is first reached at 3.22 eV across c and 6.27 eV along c. In between, the strongest absorption falls back to 0.00 per μm, at 3.70 eV.", "Up to 10 eV, the mean ε₂, smoothed by 0.1 eV, has peaks of 0.45 at 6.4 eV, 1.5 at 7.6 eV, 2.6 at 8.4 eV and 4.1 at 9.7 eV.", "Sunlight (AM1.5G) offers 1.5 mA/cm² above the band gap of 3.07 eV, of which a film 500 nm thick on a mirror, with no reflection at its front, absorbs 0.4 by direct transitions. With only the radiative loss of a perfect absorber with that gap, a film's efficiency would be 1.1%. That is as uncertain as the absorption near the edge.", "The shift exceeds the gap that it corrects, so the strength of the absorption near the edge is uncertain. Where that absorption is strong, the index is uncertain too, even at long wavelengths. In a magnet one shift for all transitions is crude, and those within an ion's own shell, which colour many such crystals, are missing.", "A weaker band lies below the main absorption, and the onset at 1 per μm may be either's.", "The remaining notes are on the crystal's structure and ground state.", "The crystal's relaxation began in space group Fm-3m with 10 atoms in the primitive cell, and didn't keep that symmetry.", "The spins lie 7.4 Å or more apart and hardly couple, so they would be paramagnetic at all but the lowest temperatures."]}, "run_times": {"this_property": ["HSE06 single point with band energies (20 atoms, 16 k-points, bands at 3 k-points, spin-polarised): 39 s on 32 vCPUs (Intel Xeon).", "r²SCAN+U+rVV10 single point with independent-particle optics (20 atoms, 64 k-points, 210 bands, k·p interpolation between the k-points, spin-polarised): 2.0 min on 16 vCPUs (Intel Xeon).", "r²SCAN+U+rVV10 single point with independent-particle optics (20 atoms, 64 k-points, 1 k-point for the optics, 52 empty bands, spin-polarised): 42 s on 16 vCPUs (Intel Xeon).", "Together these used 64 vCPU-minutes."]}}